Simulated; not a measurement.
{"formula": "Sr2Sc2Sn2O", "space_group": "I4/mmm", "property": "Mössbauer parameters", "of": {"nucleus": "119Sn"}, "method": {"name": "r²SCAN", "program": "dft", "known_error": "In our tests its isomer shifts missed 27 measured ones by 0.12 mm/s on average, and its splittings were typically a quarter off, and too large for tin(II)."}, "notes": ["The parameters are for atoms at rest. Velocities are for the γ ray of 23.87 keV. The splitting has the sign of eQVzz, for the excited level's tabulated quadrupole moment Q of −132 mb (Stone, IAEA, INDC(NDS)-0833, 2021).", "The isomer shift is against CaSnO₃ or SnO₂, from the density at the nucleus by a straight line that is fitted to the measured shifts of 27 sites. How well it ranks similar crystals hasn't been tested.", "Spin–orbit coupling is left out, which can move the gradients at and beside Sn. In our tests it moved some heavy elements' by next to nothing, and Bi's in Bi₂Se₃ by over half."], "caution": "The crystal's structure or ground state is in some doubt; see the notes after the results.", "values": {"sites": {"Sn": {"isomer_shift_mm_per_s": 1.8, "quadrupole_splitting_mm_per_s": 0.01, "Vzz_1e21_V_per_m2": -0.149, "asymmetry": 0, "Vzz_axis": "along c"}}}, "structure": {"cell": {"a": 4.55, "c": 17.081}, "sites": [["Sr", "4e", 0, 0, 0.1682], ["Sc", "4c", 0, 0.5, 0], ["Sn", "4e", 0, 0, 0.3793], ["O", "2a", 0, 0, 0]], "relaxed_in": "r²SCAN", "starting_structure": "a calculated one from the Alexandria database"}, "ground_state": {"method": "r²SCAN", "program": "dft", "energy_above_hull_meV_per_atom": 0, "magnetic_order": "none"}, "notes_on_the_results": {"notes": ["By Löwdin's projections, Sn's valence shell holds 1.34 s and 3.45 p electrons, of which the p orbital along the axis of Vzz holds 1.18 electrons, and the two across it 1.13 each on average. These counts move charge from anions to cations, so they compare only between sites with like neighbours, and to about 0.03 electron. In our tests an imbalance of under 0.2 electron followed the gradient poorly. In a few test crystals an s electron was worth about +3.6 mm/s of shift, and a p electron −0.4.", "The remaining notes are on the crystal's structure and ground state.", "The ground state's bands, in r²SCAN, touch or overlap only slightly, and that functional can close a real gap."]}, "run_times": {"this_property": ["r²SCAN single point with electric field gradients (7 atoms, 2,352 k-points): 11 s on 16 vCPUs (AMD EPYC).", "r²SCAN single point with electric field gradients (7 atoms, 1,125 k-points): 22 s on 4 vCPUs (AMD EPYC).", "r²SCAN single point (7 atoms, 512 k-points): 15 s on 4 vCPUs (AMD EPYC).", "Together these used 5.4 vCPU-minutes."]}}